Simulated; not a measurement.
{"reaction": "WCl(OH)5 → W(OH)5 + Cl", "what": "Loss of Cl from chloropentahydroxotungsten as a radical, in the gas", "ligands": {"OH": "hydroxo"}, "about": "Each species is calculated as one uncharged molecule in vacuum, in its lowest form found, whatever its form in a real solid, liquid or vapour. Molecules are chosen to fill series, and some have never been made.", "series": ["Loss of X from W(OH)5X as a radical, in the gas", "Loss of Cl from WClZ5 as a radical, in the gas", "Loss of Cl from WClₙ(OH)₆₋ₙ as a radical, in the gas"], "method": {"program": "The DFT code, in Gaussian basis sets, with all electrons and scalar relativity (X2C).", "structures": "Shapes, conformers and spins were searched with the learned potential OrbMol-v2. The lowest few of each spin were then relaxed in PBE0-D3(BJ), which also gave the harmonic vibrations. That used x2c-TZVPPall on C and H, and the energies' basis on other atoms.", "energies": "Single points on those structures, each with a search for lower electronic states, in x2c-TZVPPall (quadruple zeta from K on) with added diffuse functions, and with no counterpoise correction. Open shells are unrestricted, and so is a singlet where that lowers it. Each species has the spin that is lowest in ωB97M-V, which is the main method. ωB97M(2) is a double hybrid. Its second-order term can fail badly for a partly filled d shell, above all in the first row.", "CCSD(T)": "On restricted Hartree–Fock orbitals, in x2c-TZVPPall, plus MP2's change on going to x2c-QZVPPall with added diffuse functions. Hf to Hg instead have cc-pwCVTZ-PP and cc-pwCVQZ-PP, with core potentials. The valence is correlated, with any shells just under it, and the rest is frozen. It isn't extrapolated to a complete basis.", "thermal_terms": "An ideal gas at 1 bar, of rigid rotors with PBE0-D3(BJ)'s unscaled harmonic vibrations. The entropy of modes under about 100 cm⁻¹ is damped by Grimme's formula. Only one conformer counts, so entropies and free energies of floppy molecules are rough. All the methods share these terms, and the spin–orbit shift.", "charges_and_bond_orders": "Intrinsic charges and spin populations come from the DFT code's own form of intrinsic atomic orbitals, and bond orders are Wiberg–Mayer indices in similar orbitals.", "spin_orbit_coupling": "Its shift is that of self-consistent two-component PBE0, in a triple-zeta basis with spin–orbit core potentials on heavy atoms. A light degenerate radical has its first-order lowering instead, and a free F, Cl or Br atom has its hydride's shift plus that lowering (an atom's from the DFT code's built-in PBE atom)."}, "check_against_measurements": "On 30 measured transition metals' bond enthalpies (nearly all to F, Cl or methyl, and none of them to Zr or Hf), ωB97M-V is off by a mean of 18 kJ/mol (4.8%), and passes the marks that were set beforehand. Its changes between like molecules are 23% off, and 47 of the 49 clear ones have the right sign. The other methods' mean errors are PBE0-D3(BJ) 3.7%, r²SCAN-D4 6.2%, ωB97M(2) 5.3%, CCSD(T) 3.8% on 25. CCSD(T)'s leaves out 1 case with a free Cu atom or opposed spins, withheld by a rule made after this check showed that such values can be far off.", "check_of_the_search": "Of 139 random reactions that were searched again, with 2.5 times the effort and other random starts, 0 of 263 species and 2 of 32 saddles came out over 4 kJ/mol lower. The largest fall in a barrier was 41 kJ/mol (13%). The reaction enthalpies moved by a mean of 0.1 kJ/mol (0.04%). That leaves out 1 whose repeat hadn't ended.", "products_less_reactants": {"enthalpy_at_298_K_kJ_per_mol": {"ωB97M-V": 266.4, "PBE0-D3(BJ)": 280.6, "r²SCAN-D4": 309.1, "ωB97M(2)": 278.5, "CCSD(T)": 270.3}, "agreement": "The 5 values agree on its sign. They span 43 kJ/mol, or 16% of ωB97M-V's.", "its_parts_kJ_per_mol": {"ωB97M-V electronic energy": 271.7, "spin–orbit shift": -5.2, "PBE0-D3(BJ) zero-point energy": -1.9, "heating to 298 K": 1.8}, "PBE0-D3(BJ)_entropy_at_298_K_J_per_mol_K": 138, "ωB97M-V_Gibbs_energy_at_1_bar_kJ_per_mol": {"298 K": 225, "500 K": 197, "700 K": 170}, "D3(BJ)_dispersion's_part_of_PBE0's_value_kJ_per_mol": 9.1}, "the_broken_bond_in_PBE0-D3(BJ)": {"ligand": "Cl", "distances_Å": {"W–Cl": 2.43}, "bond_order": 0.62, "relaxed_force_constant_N_per_m": 129, "ligand's_intrinsic_charge_e": -0.49, "ligand's_Bader_charge_e": -0.64, "electronic_energy_to_part_the_unrelaxed_fragments_kJ_per_mol": 410, "their_relaxation_afterwards_kJ_per_mol": {"the rest": -124, "the ligand": 0}}, "ceilings_on_the_rate": {"method": "A rough ceiling, as no path was searched: the equilibrium constant, times the rate at which the two products would rejoin if every collision of hard spheres 5 Å across did so, and at most kT/h. A barrier to rejoining, a change of spin or the need to line up makes the real rate lower, perhaps by powers of ten. It's the forward rate alone, in the high-pressure limit, so a small molecule at a reactor's pressure can be far slower, and a surface far faster. The rates aren't checked against measurements, and an error of 10 kJ/mol changes one 8-fold at 300 °C. The methods share their entropies, whose error can be tenfold too, and isn't in the spread.", "200 °C": {"log10_of_the_rate_per_s": {"ωB97M-V": -12.4, "PBE0-D3(BJ)": -13.9, "r²SCAN-D4": -17.1, "ωB97M(2)": -13.7, "CCSD(T)": -12.8}, "spread_across_methods_in_powers_of_ten": 4.7, "in_ωB97M-V": {"set_by": "the products' parting", "ΔH_kJ_per_mol": 265, "log10_of_the_prefactor_of_exp(−ΔH/RT)_per_s": 16.9}}, "300 °C": {"log10_of_the_rate_per_s": {"ωB97M-V": -7.3, "PBE0-D3(BJ)": -8.6, "r²SCAN-D4": -11.2, "ωB97M(2)": -8.4, "CCSD(T)": -7.6}, "spread_across_methods_in_powers_of_ten": 3.9, "in_ωB97M-V": {"set_by": "the products' parting", "ΔH_kJ_per_mol": 265, "log10_of_the_prefactor_of_exp(−ΔH/RT)_per_s": 16.9}}, "400 °C": {"log10_of_the_rate_per_s": {"ωB97M-V": -3.7, "PBE0-D3(BJ)": -4.8, "r²SCAN-D4": -7.0, "ωB97M(2)": -4.7, "CCSD(T)": -4.0}, "spread_across_methods_in_powers_of_ten": 3.3, "in_ωB97M-V": {"set_by": "the products' parting", "ΔH_kJ_per_mol": 265, "log10_of_the_prefactor_of_exp(−ΔH/RT)_per_s": 16.8}}}, "species": [{"species": "WCl(OH)5", "name": "chloropentahydroxotungsten", "formula": "H5ClO5W", "spin": "singlet", "starts_relaxed": {"by the learned potential": 40, "by DFT, until clearly higher": 2}, "in_PBE0-D3(BJ)": {"bonds_to_the_centre": [{"ligand": "Cl", "count": 1, "distances_Å": {"W–Cl": 2.43}, "bond_order": 0.62, "relaxed_force_constant_N_per_m": 129, "ligand's_intrinsic_charge_e": -0.49}, {"ligand": "OH", "count": 2, "distances_Å": {"W–O": 1.883}, "bond_order": 0.95, "relaxed_force_constant_N_per_m": 359, "ligand's_intrinsic_charge_e": -0.32}, {"ligand": "OH", "count": 2, "distances_Å": {"W–O": 1.857}, "bond_order": 1.02, "relaxed_force_constant_N_per_m": 430, "ligand's_intrinsic_charge_e": -0.26}, {"ligand": "OH", "count": 1, "distances_Å": {"W–O": 1.928}, "bond_order": 0.82, "relaxed_force_constant_N_per_m": 297, "ligand's_intrinsic_charge_e": -0.39}], "angles_degrees": {"Cl–W–O": [80, 81, 86, 104, 166], "O–W–O": [80, 86, 87, 90, 93, 97, 100, 101, 158, 169]}, "centre's_charge_e": {"intrinsic": 2.03, "Bader": 3.19}, "dipole_moment_D": 0.89, "highest_filled_level_eV": -8.56, "orbital_gap_eV": 5.46, "zero_point_energy_kJ_per_mol": 185.1, "entropy_at_298_K_J_per_mol_K": 425, "strongest_harmonic_infrared_bands_[cm⁻¹,km/mol]": [[642, 230], [658, 582], [666, 249], [805, 201], [3898, 475]], "atoms_Å": "W 0.000 0.000 0.000; Cl -0.326 0.834 -2.259; O -0.692 -1.550 -0.814; H -0.879 -1.587 -1.754; O 0.929 1.602 0.136; H 1.217 2.130 -0.610; O -0.166 -0.450 1.803; H -0.991 -0.182 2.224; O -1.751 0.713 0.378; H -2.239 1.094 -0.354; O 1.680 -0.866 -0.068; H 1.734 -1.812 -0.221"}}, {"species": "W(OH)5", "name": "pentahydroxotungsten", "formula": "H5O5W", "spin": "doublet", "⟨S²⟩_in_ωB97M-V": 0.753, "starts_relaxed": {"by the learned potential": 40, "by DFT, until clearly higher": 1}, "in_PBE0-D3(BJ)": {"bonds_to_the_centre": [{"ligand": "OH", "count": 4, "distances_Å": {"W–O": 1.915}, "bond_order": 0.89, "relaxed_force_constant_N_per_m": 368, "ligand's_intrinsic_charge_e": -0.39}, {"ligand": "OH", "count": 1, "distances_Å": {"W–O": 1.851}, "bond_order": 0.98, "relaxed_force_constant_N_per_m": 449, "ligand's_intrinsic_charge_e": -0.32}], "angles_degrees": {"O–W–O": [83, 84, 105, 107, 113, 134, 148]}, "centre's_charge_e": {"intrinsic": 1.9, "Bader": 2.83}, "centre's_intrinsic_spin_population": 0.93, "dipole_moment_D": 1.61, "highest_filled_level_eV": -5.63, "orbital_gap_eV": 4.06, "zero_point_energy_kJ_per_mol": 183.2, "entropy_at_298_K_J_per_mol_K": 398, "strongest_harmonic_infrared_bands_[cm⁻¹,km/mol]": [[567, 447], [657, 196], [847, 247], [893, 215], [3911, 232]], "atoms_Å": "W 0.000 0.000 0.000; O 0.345 -0.474 1.823; H 0.373 0.270 2.432; O -0.915 -1.676 -0.056; H -0.793 -2.192 0.748; O -1.285 0.493 -1.337; H -1.803 -0.243 -1.677; O 1.650 -0.045 -0.838; H 1.801 0.159 -1.762; O -0.420 1.711 0.737; H -1.001 2.228 0.170"}}, {"species": "Cl", "name": "chlorine atom", "formula": "Cl", "smiles": "[Cl]", "spin": "doublet", "⟨S²⟩_in_ωB97M-V": 0.752}], "run_times": ["search over shapes, conformers and spins, with the learned potential OrbMol-v2, 2 runs (11 to 12 atoms): 51 to 99 s each on 4 vCPUs (AMD EPYC).", "PBE0-D3(BJ) relaxations and vibrations, in the DFT code, 2 runs (11 to 12 atoms): 307 to 431 s each on 8 vCPUs (AMD EPYC).", "single points in four functionals, with PBE0's charges and bond orders, in the DFT code, 2 runs (11 to 12 atoms): 141 to 159 s each on 8 vCPUs (AMD EPYC).", "PBE0-D3(BJ) relaxations and vibrations, in the DFT code (1 atoms): 5 s on 4 vCPUs (Intel Xeon).", "single points in four functionals, with PBE0's charges and bond orders, in the DFT code (1 atoms): 7 s on 4 vCPUs (Intel Xeon).", "PBE0 single points without and with spin–orbit coupling, in the DFT code, 3 runs (2 to 12 atoms): 3 to 79 s each on 4 vCPUs (AMD EPYC).", "CCSD(T) in a triple-zeta basis, and MP2 in a quadruple-zeta one, in the DFT code, 2 runs (11 to 12 atoms): 326 to 760 s each on 16 vCPUs (AMD EPYC).", "CCSD(T) in a triple-zeta basis, and MP2 in a quadruple-zeta one, in the DFT code (1 atoms): 4 s on 4 vCPUs (AMD EPYC).", "PBE0-D3(BJ) single points of the two unrelaxed fragments, in the DFT code (11 atoms): 29 s on 4 vCPUs (AMD EPYC)."]}